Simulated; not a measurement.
{"guest": "Ag", "face": "tetragonal MoSi₂(112)", "about": "Ag in place of Mo, from the face inwards. That bears on whether it gathers at the face of a growing film of MoSi2, or is buried in it. The face was cut from the crystal with a = 3.22, c = 7.87 Å, with Si outermost. Its outer atoms shift off their symmetric places, in patterns that lie within 0.02 eV a cell of one another.", "method": "Plane-wave PAW DFT in VASP 6.6.1, with its usual datasets at 450 eV. rev-vdW-DF2 made the structures, from the proposals of the learned potential PET-MAD. RPBE, BEEF-vdW and r²SCAN+rVV10 are single points on those, with all lengths scaled to each one's own lattice. The face is an ideal one, in a small cell with no other defect, and energies are electronic unless they say otherwise. The slab is Mo20Si48, 10.3 Å thick with its lowest 20 atoms held, in a cell of 0.83 nm² by 24 Å. Its k-mesh is 3×2 shifted for structures and 4×4 shifted for energies, which are extrapolated from a Gaussian smearing of 0.2 eV, and have a dipole correction. The slab's runs have no spin, and each state was tested for a magnet from one start in rev-vdW-DF2. As the clean slab relaxed, an atom moved by 0.34 Å from the ideal cut. Against rev-vdW-DF2's, lengths are +0.5% in RPBE, +0.0% in BEEF-vdW, -0.5% in r²SCAN+rVV10. The guest is counted from solid Ag, and the atom that it replaces from solid Mo, which needn't be in equilibrium with this compound.", "search": "One Mo atom was replaced in each of 3 of its planes. At each site, PET-MAD relaxed 32 starts up to 1.5 Å off the site, and DFT the lowest one or two that stayed within 2.4 Å of it and left the other atoms on theirs. Any structure in which whole planes of the film had slid was set aside, even if lower, since these values are for the unfaulted film. The guest may be lower between the atoms, on top of the face, or where a neighbour has filled the site, none of which is sought here, and nor is any barrier.", "known_errors": ["Our check against measurements, mostly quoted ones, had only lone atoms in pure metals, with no halogen and only two on a lattice site. It added the interstitials' zero-point energies. For the deepest H's energy against the enthalpy of solution in the bulk, in 14 cases (H), rev-vdW-DF2 was off by a mean 0.11 eV (24% of their mean size), and by 21% in the changes between them, which met our mark. The first figure is 42% in RPBE, 52% in BEEF-vdW and 23% in r²SCAN+rVV10. For the face's state against the deepest, beside the enthalpy of segregation, in 15 cases (C, S, Si and H), rev-vdW-DF2 was off by a mean 0.29 eV (23% of their mean size), and by 56% in the changes between them, which missed our mark. The first figure is 25% in RPBE, 25% in BEEF-vdW and 30% in r²SCAN+rVV10. Those on a lattice site were off by 0.70 eV (50%) and 0.75 eV (79%), against measurements that we had marked beforehand as weak.", "In random samples, the differences between a case's states and tops moved by a mean 0.01 eV (1% of their mean size) and at most 0.10 eV, in 174 cases, with two more k-points each way in rev-vdW-DF2. Lone atoms' formation energies then moved by a mean 0.01 eV (1% of their mean size) and at most 0.14 eV, in 171 cases. The Bader charges' grid wasn't tested.", "Our DFT code, a second code with its own datasets, differed on the energies between states and tops by a mean 0.02 eV (1% of their mean size) and at most 0.14 eV, in 122 cases, and in r²SCAN+rVV10 by a mean 0.02 eV (1% of their mean size) and at most 0.15 eV, in 122 cases. It didn't repeat the formation energies.", "On lattice sites, a larger slab moved those differences in rev-vdW-DF2 by a mean 0.11 eV (13% of their mean size) and at most 0.53 eV, in 18 cases, and the formation energies by a mean 0.09 eV (5% of their mean size) and at most 0.59 eV, in 20 cases.", "Between the atoms, a larger slab moved those differences in rev-vdW-DF2 by a mean 0.08 eV (4% of their mean size) and at most 0.37 eV, in 9 cases, and the formation energies by a mean 0.05 eV (4% of their mean size) and at most 0.20 eV, in 9 cases.", "With three times the starts, on the same potential, 1 of 119 states and 1 of 15 tops were new or over 0.05 eV lower."], "sites": [{"site_under_the_outermost_atoms_Å": 1.1, "the_guest_lies": "in the site", "formation_energy_eV": {"rev-vdW-DF2": 2.72, "RPBE": 2.9, "BEEF-vdW": 3.01, "r²SCAN+rVV10": 3.25, "range": "0.53 eV, 18% of their mean size", "signs": "agree"}, "energy_over_that_at_5.0_Å_eV": {"rev-vdW-DF2": -0.87, "RPBE": -0.83, "BEEF-vdW": -0.91, "r²SCAN+rVV10": -0.88, "range": "0.08 eV, 9% of their mean size", "signs": "agree"}, "in_rev-vdW-DF2": {"move_off_the_site_Å": 0.07, "height_over_the_clean_face's_outermost_atoms_Å": -1.13, "nearest_neighbours_Å": {"Si": [2.65, 2.66, 2.67, 2.68, 2.71, 2.71, 2.71, 2.75, 2.82], "Mo": [3.19, 3.19]}, "bader_charge_e": -0.35, "largest_move_of_a_film_atom_Å": 0.44, "it_and_its_neighbours_Å": "Ag 0.00 0.00 -1.13; Si 0.00 2.32 -2.42; Si -2.36 1.12 -1.64; Si 2.37 1.12 -1.63; Si 0.00 -0.06 -3.81; Si 2.29 -1.22 -0.36; Si -2.29 -1.24 -0.36; Si 0.00 -2.36 -2.47; Si 0.00 2.32 0.35; Si 0.03 -2.44 0.30; Mo 2.27 -1.16 -3.05; Mo -2.26 -1.16 -3.06"}}, {"site_under_the_outermost_atoms_Å": 3.1, "the_guest_lies": "in the site", "formation_energy_eV": {"rev-vdW-DF2": 3.06, "RPBE": 3.18, "BEEF-vdW": 3.37, "r²SCAN+rVV10": 3.52, "range": "0.46 eV, 14% of their mean size", "signs": "agree"}, "energy_over_that_at_5.0_Å_eV": {"rev-vdW-DF2": -0.53, "RPBE": -0.55, "BEEF-vdW": -0.55, "r²SCAN+rVV10": -0.62, "range": "0.09 eV, 16% of their mean size", "signs": "agree"}, "in_rev-vdW-DF2": {"move_off_the_site_Å": 0.08, "height_over_the_clean_face's_outermost_atoms_Å": -3.15, "nearest_neighbours_Å": {"Si": [2.6, 2.61, 2.65, 2.65, 2.66, 2.67, 2.73, 2.74, 2.98, 3.01], "Mo": [3.15, 3.15]}, "bader_charge_e": -0.36, "largest_move_of_a_film_atom_Å": 0.31, "it_and_its_neighbours_Å": "Ag 0.00 0.00 -3.15; Si 0.01 -0.01 -0.55; Si 0.00 -0.02 -5.77; Si 0.00 -2.32 -4.42; Si 2.33 1.15 -3.70; Si -2.33 1.15 -3.69; Si 0.00 2.37 -4.39; Si 2.36 -1.17 -2.43; Si -2.37 -1.17 -2.43; Si -0.01 2.40 -1.38; Si 0.00 -2.37 -1.29; Mo 2.27 -1.13 -5.02; Mo -2.28 -1.13 -5.02"}}, {"site_under_the_outermost_atoms_Å": 5.0, "the_guest_lies": "in the site", "formation_energy_eV": {"rev-vdW-DF2": 3.59, "RPBE": 3.73, "BEEF-vdW": 3.93, "r²SCAN+rVV10": 4.13, "range": "0.54 eV, 14% of their mean size", "signs": "agree"}, "in_rev-vdW-DF2": {"move_off_the_site_Å": 0.04, "height_over_the_clean_face's_outermost_atoms_Å": -5.0, "nearest_neighbours_Å": {"Si": [2.65, 2.68, 2.69, 2.69, 2.69, 2.69, 2.7, 2.72, 2.73, 2.75], "Mo": [3.2, 3.21]}, "bader_charge_e": -0.34, "largest_move_of_a_film_atom_Å": 0.23, "it_and_its_neighbours_Å": "Ag 0.00 0.00 -5.00; Si 0.00 0.00 -7.64; Si 0.00 -0.01 -2.32; Si -2.33 -1.14 -4.30; Si 2.34 -1.14 -4.30; Si -2.34 1.13 -5.68; Si 2.34 1.13 -5.68; Si 0.00 2.31 -3.61; Si 0.00 -2.32 -6.43; Si 0.00 -2.36 -3.62; Si 0.00 2.36 -6.41; Mo -2.28 1.13 -3.04; Mo 2.28 1.13 -3.04"}}], "doubts": ["Some of these results are doubtful; see the notes after them."], "notes_on_the_results": {"doubts": ["The state at 1.1 Å isn't the lowest that was found. A structure with one of the film's atoms moved by over 1.5 Å lies 0.51 eV lower, in rev-vdW-DF2 on the structures' mesh, and such structures weren't sought for themselves."]}, "run_times": ["rev-vdW-DF2 single points on a crystal at several volumes in VASP, 3 runs (1 to 3 atoms): 347 to 444 s each on 16 vCPUs (AMD EPYC).", "RPBE single points on a crystal at several volumes in VASP, 3 runs (1 to 3 atoms): 25 to 72 s each on 16 vCPUs (AMD EPYC).", "BEEF-vdW single points on a crystal at several volumes in VASP, 3 runs (1 to 3 atoms): 414 to 454 s each on 16 vCPUs (AMD EPYC).", "r²SCAN+rVV10 single points on a crystal at several volumes in VASP, 3 runs (1 to 3 atoms): 94 to 568 s each on 16 vCPUs (AMD EPYC).", "a search with the learned potential PET-MAD, 4 runs (68 atoms): 64 to 92 s each on 16 vCPUs (AMD EPYC).", "rev-vdW-DF2 relaxation of a slab in VASP, with the learned potential PET-MAD choosing the steps, 8 runs (68 atoms): 479 to 2,374 s each on 16 vCPUs (AMD EPYC, Intel Xeon).", "rev-vdW-DF2 single point on a slab in VASP, with Bader's charges by critic2, 5 runs (68 atoms): 474 to 784 s each on 16 vCPUs (AMD EPYC, Intel Xeon).", "RPBE, BEEF-vdW and r²SCAN+rVV10 single points on a slab in VASP, 4 runs (68 atoms): 2,246 to 3,276 s each on 16 vCPUs (AMD EPYC, Intel Xeon).", "rev-vdW-DF2 test for spin in VASP, 4 runs (68 atoms): 1,069 to 1,209 s each on 16 vCPUs (AMD EPYC)."]}